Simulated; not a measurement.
{"formula": "Ge3Ir2S3", "space_group": "R-3", "property": "spin–orbit splittings at the band edges", "method": {"name": "r²SCAN with spin–orbit coupling", "program": "dft", "known_error": "In our tests on 11 semiconductors with no atom heavier than tellurium, r²SCAN's split-off energies were typically 5% under the measured ones (in Carrier and Wei, arXiv:cond-mat/0403409), while its gaps are usually too narrow, and its spin splittings have had only one test against measurement (Sakano et al., arXiv:1205.3005)."}, "notes": ["The bands, and so the gap, were made self-consistent with spin–orbit coupling, with no atom moved.", "The crystal has an inversion, which with time reversal keeps every level twofold, so no band's spins are split.", "Coordinates of k are in the reciprocal axes of the conventional cell.", "The remaining notes are on the crystal's structure and ground state.", "The gap in r²SCAN is typically 20 to 30% too narrow, by our tests."], "values": {"r²SCAN_gap_without_the_coupling_eV": 1.19, "r²SCAN_gap_with_the_coupling_eV": 1.19, "valence_top_at": "Γ", "conduction_bottom_at": "zone-boundary point k = (0, 0, 1.5)", "valence_spin_splitting_meV": 0, "valence_spin_splitting_coefficient_α_eV_Å": 0, "conduction_spin_splitting_meV": 0, "conduction_spin_splitting_coefficient_α_eV_Å": 0}, "structure": {"cell": {"a": 11.768, "c": 14.482}, "sites": [["Ge", "18f", 0.0168, 0.1781, 0.3399], ["Ge", "18f", 0.0588, 0.6, 0.6027], ["Ir", "6c", 0, 0, 0.2482], ["Ir", "18f", 0.0004, 0.4987, 0.7528], ["S", "18f", 0.0251, 0.1881, 0.8348], ["S", "18f", 0.0508, 0.596, 0.0958]], "relaxed_in": "r²SCAN", "starting_structure": "a calculated one from the Open Quantum Materials Database"}, "ground_state": {"method": "r²SCAN", "program": "dft", "energy_above_hull_meV_per_atom": 0, "magnetic_order": "none"}, "notes_on_the_results": {"notes": ["Without the coupling, neither edge is a threefold level that lies clear of the other bands, so no split-off energy is given."]}, "run_times": {"this_property": ["r²SCAN+SOC single point with band energies (32 atoms, 3×3×3 k-mesh, with a search for the band edges over many further k-points): 34 s on 16 vCPUs (AMD EPYC)."]}}